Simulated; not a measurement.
{"formula": "CeNiGe", "space_group": "P6_3/mmc", "property": "a calculation that gave no result", "of": {"calculation": "the phonons' Boltzmann equation", "settings": {"functional": "r2SCAN", "temperature": 300, "grain": 100}}, "method": {"name": "the phonons' Boltzmann equation, for the crystal as relaxed in r²SCAN", "program": "dft"}, "notes": ["The remaining notes are on the crystal's structure and ground state.", "r²SCAN leaves the 4f electron of trivalent Ce at the Fermi level, which can make an insulator a metal. A partly filled 4f shell has several states in r²SCAN, and a calculation can end in one that is up to 0.1 eV per atom above the lowest.", "In our tests on intermetallic compounds and pnictides of trivalent Ce, HSE06 closed so narrow a gap in about half, and widened it in most others. So the gap in r²SCAN can be too wide as well as too narrow, and the crystal may be a metal.", "r²SCAN can choose the wrong magnetic order, or give one to a crystal that really has none."], "caution": "The crystal's structure or ground state is in some doubt; see the notes after the results.", "structure": {"cell": {"a": 4.168, "c": 7.641}, "sites": [["Ce", "2a", 0, 0, 0], ["Ni", "2c", "1/3", "2/3", 0.25], ["Ge", "2d", "1/3", "2/3", 0.75]], "relaxed_in": "r²SCAN", "starting_structure": "a calculated one from the Materials Project"}, "ground_state": {"method": "r²SCAN", "program": "dft", "energy_above_hull_meV_per_atom": 0, "magnetic_order": "antiferromagnetic", "kind_of_order_is_decided_in_this_method": false}, "notes_on_the_results": {"notes": ["The conductivity isn't settled, since in 2 of the first 2 pairs of displaced supercells the electrons settled with other magnetic moments than the crystal's at rest. The supercells have other k-points and another smearing than the ground state, which can change a metal's moments too.", "The remaining notes are on the crystal's structure and ground state.", "The magnetic order is undecided, since the lowest states are too close to rank with confidence. Only some starts reach its moments, and DFT often gives such a metal moments that the real one lacks, so this one's may not be real."]}, "run_times": {"this_calculation": ["Drawing of randomly displaced supercells: 1 s on 4 vCPUs (AMD EPYC).", "r²SCAN single point, 4 runs (3×3×3 k-mesh, spin-polarised): from 61 s (36 atoms) to 3.1 min (60 atoms) on 16 vCPUs (AMD EPYC), summing to 8.3 min.", "Together these used 2.2 vCPU-hours."]}}